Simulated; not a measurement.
{"formula": "Rb2SCl4", "space_group": "I4/mmm", "property": "refractive index and optical absorption", "method": {"name": "r²SCAN+rVV10 by independent particles, moved to HSE06's gap, without excitons, local fields, phonons or spin–orbit coupling", "program": "dft", "known_error": "In our tests on 54 crystals with direct gaps over 1.2 eV, it missed the refractive index measured below the gap by 3% on average, while Abbe numbers were about a quarter too high, and absorption near the edge was often only half the measured."}, "notes": ["Local fields, which are strong in a molecule or a molecular ion, would lower the index most along its bonds, and can halve the birefringence.", "The onsets share the error of HSE06's gap. In our tests on 150 semiconductors to which it gave 1 to 4 eV, HSE06 missed the measured gap by 0.3 eV on average, and was up to about 1 eV too narrow in ionic ones.", "Coordinates of k are in the reciprocal axes of the conventional cell.", "The remaining notes are on the crystal's structure and ground state.", "The gap of a halide in r²SCAN+rVV10 is typically 25 to 35% too narrow, by our tests."], "values": {"refractive_index_at_long_wavelengths": 1.84, "electronic_permittivity": 3.38, "refractive_index_at_589_nm": 1.91, "refractive_index_at_589_nm_by_polarisation": {"across c": 2.05, "along c": 1.57}, "birefringence_at_long_wavelengths": 0.413, "birefringence_at_589_nm": 0.486, "abbe_number": 17, "onset_of_direct_absorption_at_1_per_μm_eV": 4.52, "onset_above_band_gap_eV": 1.03, "onset_of_direct_absorption_at_10_per_μm_eV": 4.55, "direct_absorption_at_589_nm_per_μm": 0, "efficiency_of_an_ideal_solar_cell_0.5_μm_thick_by_direct_absorption_percent": 0.3}, "structure": {"cell": {"a": 7.112, "c": 8.671}, "sites": [["Rb", "4d", 0, 0.5, 0.25], ["S", "2a", 0, 0, 0], ["Cl", "8h", 0.2354, 0.2354, 0]], "relaxed_in": "r²SCAN+rVV10", "starting_structure": "a calculated one from the Alexandria database"}, "ground_state": {"method": "r²SCAN+rVV10", "program": "dft", "energy_above_hull_meV_per_atom": 67, "magnetic_order": "none"}, "notes_on_the_results": {"notes": ["Every transition is moved up by 1.00 eV, which makes the least direct gap 3.55 eV, as in HSE06. The band gap in HSE06 is 3.49 eV, and without phonons nothing is absorbed between the two.", "The transition across r²SCAN+rVV10's least direct gap, at a point near k = (0.51, 0, 0), is weak: its Kane energy 2|p|²/m is 0.02 eV, as a mean over polarisations (0.00 across c and 0.05 along c). The first transition at that point whose mean Kane energy is 1 eV or more lies 1.00 eV higher.", "Direct absorption that is under 1 per μm, but can still matter in a thick piece, begins at the least direct gap of 3.55 eV.", "Some polarisation reaches 1 per μm at 4.51 eV, and at 6.05 eV all of them do, a spread of 1.54 eV. By axis, it is first reached at 4.51 eV across c and 6.05 eV along c.", "Up to 11 eV, the mean ε₂, smoothed by 0.1 eV, has peaks of 7.7 at 4.9 eV, 6.3 at 5.9 eV, 0.42 at 7.3 eV and 0.65 at 8.0 eV."]}, "run_times": {"this_property": ["HSE06 single point with band energies (7 atoms, 75 k-points, bands at 5 k-points): 17 s on 16 vCPUs (AMD EPYC).", "r²SCAN+rVV10 single point with independent-particle optics (7 atoms, 72 k-points, 36-point k-mesh for the optics, 65 bands, k·p interpolation between the k-points): 32 s on 4 vCPUs (Intel Xeon).", "r²SCAN+rVV10 single point with independent-particle optics (7 atoms, 72 k-points, 1 k-point for the optics, 17 empty bands): 19 s on 4 vCPUs (Intel Xeon).", "Together these used 7.9 vCPU-minutes."]}}